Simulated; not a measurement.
{"formula": "Y3Mn2Ru4", "space_group": "P-1", "property": "Mössbauer parameters", "of": {"nucleus": "99Ru"}, "method": {"name": "r²SCAN", "program": "dft", "known_error": "In our tests its isomer shifts missed 11 measured ones by 0.06 mm/s on average, of a range of 1.9."}, "notes": ["The parameters are for atoms at rest. Velocities are for the γ ray of 89.4 keV. The coupling is eQVzz, for the excited level's tabulated quadrupole moment Q of +231 mb (Stone, IAEA, INDC(NDS)-0833, 2021). A site's number counts its element's sites in the structure's order.", "The hyperfine field rests on the calculated magnetic order, leaves out its orbital and dipolar parts, which can be as large, and isn't given as a value. In our tests on two oxides, with parallel spins, it was 0.9 and 2.9 times the measured one.", "The isomer shift is against Ru metal, from the density at the nucleus by a straight line that is fitted to the measured shifts of 11 sites. Four of those are complex ions, which we calculated in salts of our own choice. We haven't compared this nucleus's calculated couplings with measured ones.", "The gradients are those of the magnetic state, whose order, uneven filling of the orbitals or slight distortion can give a site a gradient or an asymmetry that the structure's symmetry forbids.", "The remaining notes are on the crystal's structure and ground state.", "r²SCAN can give a metal moments that are too large, or that the real one lacks, and can choose the wrong order."], "values": {"sites": {"Ru1": {"isomer_shift_mm_per_s": 0.08, "quadrupole_coupling_mm_per_s": -0.34, "Vzz_1e21_V_per_m2": -4.38, "asymmetry": 0.57, "Vzz_axis": "at 35° to its shortest bond (to Ru)", "contact_hyperfine_field_T": null}, "Ru2": {"isomer_shift_mm_per_s": 0.11, "quadrupole_coupling_mm_per_s": -0.3, "Vzz_1e21_V_per_m2": -3.92, "asymmetry": 0.12, "Vzz_axis": "at 36° to its shortest bond (to Mn)", "contact_hyperfine_field_T": null}, "Ru3": {"isomer_shift_mm_per_s": 0.12, "quadrupole_coupling_mm_per_s": -0.23, "Vzz_1e21_V_per_m2": -2.92, "asymmetry": 0.2, "Vzz_axis": "at 19° to its shortest bond (to Mn)", "contact_hyperfine_field_T": null}, "Ru4": {"isomer_shift_mm_per_s": 0.09, "quadrupole_coupling_mm_per_s": -0.27, "Vzz_1e21_V_per_m2": -3.47, "asymmetry": 0.1, "Vzz_axis": "at 45° to its shortest bond (to Ru)", "contact_hyperfine_field_T": null}, "Ru5": {"isomer_shift_mm_per_s": 0.11, "quadrupole_coupling_mm_per_s": -0.28, "Vzz_1e21_V_per_m2": -3.58, "asymmetry": 0.2, "Vzz_axis": "at 37° to its shortest bond (to Mn)", "contact_hyperfine_field_T": null}}, "mean_isomer_shift_mm_per_s": 0.1}, "structure": {"cell": {"a": 5.302, "b": 5.286, "c": 13.176, "alpha": 89.09, "beta": 89.55, "gamma": 60.94}, "sites": [["Y", "2i", 0.1658, 0.1646, 0.4602], ["Y", "2i", 0.1651, 0.1655, 0.213], ["Y", "2i", 0.4916, 0.5018, 0.1302], ["Mn", "1a", 0, 0, 0], ["Mn", "1c", 0, 0.5, 0], ["Mn", "2i", 0.3323, 0.3374, 0.6657], ["Ru", "1d", 0.5, 0, 0], ["Ru", "1h", 0.5, 0.5, 0.5], ["Ru", "2i", 0.1671, 0.665, 0.3353], ["Ru", "2i", 0.1744, 0.1685, 0.8354], ["Ru", "2i", 0.3287, 0.8414, 0.6672]], "relaxed_in": "r²SCAN", "starting_structure": "a guess, made by putting other elements into another crystal's structure, and relaxing or resizing it with learned potentials"}, "ground_state": {"method": "r²SCAN", "program": "dft", "energy_above_hull_meV_per_atom": 0, "magnetic_order": "ferrimagnetic"}, "notes_on_the_results": {"notes": ["At Ru1 the calculation gives a contact hyperfine field of +4.6 T, counted as positive along the crystal's net spin moment.", "At Ru2 the calculation gives a contact hyperfine field of −3.4 T, counted as positive along the crystal's net spin moment.", "At Ru3 the calculation gives a contact hyperfine field of −2.3 T, counted as positive along the crystal's net spin moment.", "At Ru4 the calculation gives a contact hyperfine field of +1.2 T, counted as positive along the crystal's net spin moment.", "At Ru5 the calculation gives a contact hyperfine field of −1.3 T, counted as positive along the crystal's net spin moment.", "By Löwdin's projections, Ru1's d orbitals hold 7.49 electrons, and dxy + dx²−y² − (dxz + dyz)/2 − dz² is +0.13, with z along the axis of Vzz; Ru2's d orbitals hold 7.41 electrons, and dxy + dx²−y² − (dxz + dyz)/2 − dz² is +0.19, with z along the axis of Vzz; Ru5's d orbitals hold 7.42 electrons, and dxy + dx²−y² − (dxz + dyz)/2 − dz² is +0.21, with z along the axis of Vzz. These counts move charge from anions to cations, so they compare only between sites with like neighbours, and to about 0.03 electron. A positive imbalance makes Vzz more positive, but uneven p orbitals, which aren't counted, often outweigh it."]}, "run_times": {"this_property": ["r²SCAN single point with electric field gradients, 2 runs (18 atoms, spin-polarised): 1.8 min (288 k-points) and 5.8 min (648 k-points) on 16 vCPUs (AMD EPYC).", "r²SCAN single point (18 atoms, 288 k-points, spin-polarised): 1.9 min on 16 vCPUs (AMD EPYC).", "Together these used 2.5 vCPU-hours."]}}